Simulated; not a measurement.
{"fragment": "CH3N", "formula": "CH3N", "face": "HfSi(210)", "about": "Part of a network of reactions for the thermal atomic layer deposition of HfSi on itself. The slab was cut from the crystal at rev-vdW-DF2's lattice (a = 6.878, b = 3.778, c = 5.234 Å), and is 6.0 Å thick, with its lowest 42% of atoms held and Si outermost. In rev-vdW-DF2 it had the lowest surface energy of 39 endings of 9 low-index faces that aren't polar, each in its smallest cell, at chemical potentials midway between those of the film's equilibria with its two neighbouring solids. In rev-vdW-DF2's tests of this slab with Cl, CO and an adatom, a finer k-mesh than the energies' moved an energy of adsorption by up to 0.004 eV (0.2%), a wider cell (where the site was the same) by 0.009 eV (0.5%), and more held layers by 0.07 eV (4.1%), where the percentages are of those energies' mean size.", "method": "Plane-wave PAW DFT. rev-vdW-DF2 made the structures and vibrations, from starts that learned potentials proposed, and r²SCAN+rVV10, optB88-vdW and RPBE are single points on those structures. optB88-vdW is close kin to rev-vdW-DF2, so their agreement shows little, and RPBE has no dispersion, so it binds large fragments too weakly. A star marks what is adsorbed. Each fragment is alone in its cell on a clean face, where a film that grows is crowded and rough. Energies are electronic, with no zero-point energy unless they say so. The slab is Hf24Si24, with its lowest 20 atoms held, in a cell of 1.07 nm² by 22.5 Å, with a dipole correction. Its k-mesh is 2×2 shifted for structures and 3×3 for energies, which are extrapolated from a Gaussian smearing of 0.2 eV. Each energy had a search for lower electronic states. rev-vdW-DF2's also tested for a magnet, and the other methods have spin only where it found one. Free molecules and solids were relaxed in rev-vdW-DF2 too, in cells and meshes of their own, and each method has one cutoff for them and the slab. Atoms count as bonded within 1.22 times the sum of their covalent radii plus 0.1 Å, and hollows of different stacking aren't told apart. Wavenumbers are with the slab held still, so by the reduced mass the stretch of a bond to one of its atoms is too low, by up to about half where that atom is much the lighter.", "search": "The learned potential PET-MAD relaxed 40 starts, which were made by docking it at random sites. It then tried 16 changes to the lowest. Another learned potential relaxed 96 more starts. DFT relaxed 3 of the proposed structures.", "known_errors": ["Against 9 binding energies of H, O and small molecules on Ru, Rh and Ir, derived from measurements, the mean absolute error was 0.33 eV (29% of the mean size) in rev-vdW-DF2, 0.49 (43%) in r²SCAN+rVV10, 0.33 (29%) in optB88-vdW and 0.29 (25%) in RPBE. In rev-vdW-DF2, all of them were too strong. RPBE's error is mostly that of NH₃ and two alkanes, which it binds too weakly or not at all. In rev-vdW-DF2, 7 differences between them of over 0.2 eV (0.61 on average) were 25% off, and 100% had the right sign. So rev-vdW-DF2 missed our pass mark (0.2 eV and 25%, with differences under 50% off and 85% right in sign). Trends between faces are barely tested. No measured case had a halogen, a precursor or a large ligand, or was on Mo or a compound.", "A random 75 early fragments were searched again, about three times as hard and from another seed. In rev-vdW-DF2 that found a state over 0.1 eV lower (3% of a mean formation energy) in 6 of them, by at most 0.8 eV. The larger ones among them had had about 50 to 65 starts on PET-MAD, where later ones have 112."], "formation_energy_eV": {"reaction": "CH4(g) + NH3(g) → CH3N* + 2 H2(g)", "rev-vdW-DF2": -0.26, "r²SCAN+rVV10": -0.14, "optB88-vdW": -0.34, "RPBE": 0.58, "range": "0.92 eV, 279% of their mean size (0.20 eV without RPBE)", "signs": "differ, but only by RPBE's"}, "in_rev-vdW-DF2": {"bonded": "N to 2 Hf and 1 Si", "bonds_to_the_slab_Å": {"N5–Si(s)": [1.8], "N5–Hf(s)": [2.2, 2.25]}, "own_bonds_Å": {"C1–H2": 1.1, "C1–H3": 1.1, "C1–H4": 1.1, "C1–N5": 1.48}, "bader_charge_e": -1.34, "bader_charges_e": {"C1": 0.32, "H2": 0.01, "H3": 0.01, "H4": 0.0, "N5": -1.68}, "work_function_eV": {"clean": 4.4, "with_it": 4.12}, "d_band_centre_of_the_bonded_atoms_when_clean_eV": 1.42, "largest_move_of_a_slab_atom_Å": 0.18, "wavenumbers_cm-1": "114 139 165 311 365 473 1035 1090 1099 1394 1433 1443 2894 2954 2970", "poses_and_their_eV_above_it_on_the_structures_mesh": [["N to 2 Hf and 1 Si", 0.0], ["C to 1 Hf; H to 1 Hf; N to 2 Hf and 1 Si", 0.09], ["N to 2 Hf and 1 Si", 0.34]], "structure_Å": "C1 0.00 0.00 2.18; H2 1.07 -0.03 2.46; H3 -0.44 -0.99 2.40; H4 -0.50 0.75 2.81; N5 -0.16 0.31 0.74; Hf(s) 0.90 -0.91 -0.83; Hf(s) -2.04 0.43 -0.40; Si(s) 0.25 1.91 0.01"}, "run_times": ["a search for a fragment's poses with the learned potential PET-MAD (53 atoms): 108 s on 16 vCPUs (AMD EPYC).", "relaxations with a learned potential, and not DFT (53 atoms): 10 s on one shared H100.", "rev-vdW-DF2 relaxation of a slab, 4 runs (48 to 53 atoms): 69 to 227 s each on 16 vCPUs (AMD EPYC, Intel Xeon).", "rev-vdW-DF2 single point on a slab, with a search for lower electronic states, 4 runs (48 to 53 atoms): 25 to 363 s each on 16 vCPUs (Intel Xeon).", "r²SCAN+rVV10 single point on a slab, with a search for lower electronic states, 2 runs (48 to 53 atoms): 90 to 121 s each on 16 vCPUs (AMD EPYC).", "optB88-vdW single point on a slab, with a search for lower electronic states, 2 runs (48 to 53 atoms): 50 to 95 s each on 16 vCPUs (AMD EPYC, Intel Xeon).", "RPBE single point on a slab, with a search for lower electronic states, 2 runs (48 to 53 atoms): 24 to 55 s each on 16 vCPUs (AMD EPYC, Intel Xeon).", "rev-vdW-DF2 force constants of an adsorbate by finite differences in the DFT code (53 atoms): 395 s on 16 vCPUs (AMD EPYC)."]}